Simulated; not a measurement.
{"formula": "Sr2Zn3Al5", "space_group": "Ibam", "property": "optical response and colour of a metal", "method": {"name": "r²SCAN", "program": "dft", "known_error": "In our tests on 21 metals, its reflectance near 633 nm missed the measured one by 4 percentage points in the median, but by 19 to 28 in copper, TiN and AuAl₂, and in an earlier test by 38 in VN."}, "notes": ["The spectrum is that of independent particles, without local fields or spin–orbit coupling. The free electrons' damping isn't calculated, but taken as 0.1 eV. The transitions between bands are smeared by 0.1 eV, and their lifetimes, which would smooth peaks and dips, are left out.", "A reflectance is a flat surface's at normal incidence, and the colour is that of its mirror reflection in daylight. They and ε are means over polarisations. The film is free-standing and has that mean ε, and the sunlight is AM1.5G. The sphere is far smaller than the wavelength, and a value for a range is a mean over photon energy. The dip is the lowest clear local minimum from 390 to 750 nm, and its place is only rough.", "The lowest plasmon is taken as the first energy at which ε₁ rises through zero with an ε₂ under 2, or under 5 if that zero is sharp. The strongest peak of energy loss can lie far higher. Over 8 eV ε₁ often grazes zero, so the plasmon can be many eV wide, and another zero could have counted. Its energy hasn't been tested against measurement."], "structure": {"cell": {"a": 11.264, "b": 12.185, "c": 6.072}, "sites": [["Sr", "8j", 0.248, 0.126, 0], ["Zn", "4a", 0, 0, 0.25], ["Zn", "8j", 0.1378, 0.378, 0], ["Al", "4b", 0.5, 0, 0.25], ["Al", "8g", 0, 0.2566, 0.25], ["Al", "8j", 0.1334, 0.8769, 0]], "relaxed_in": "r²SCAN", "starting_structure": "a calculated one from the Alexandria database"}, "values": {"unscreened_plasma_energy_of_free_electrons_eV": 5.08, "least_unscreened_plasma_energy_over_polarisations_eV": 4.87, "polarisation_of_plasmon_and_onset": "none, as they are those of the mean ε", "lowest_plasmon_eV": 12.62, "interband_onset_eV": null, "reflectance_percent": {"450 nm": 57, "550 nm": 55, "633 nm": 56, "650 nm": 56}, "permittivity_at_633_nm": {"ε1": 0.09, "ε2": 23}, "dip_in_reflectance": {"wavelength_nm": 510, "reflectance_percent": 52}, "interband_ε2": {"0.5 eV": 33, "0.75 eV": 23, "1 eV": 14, "1.25 eV": 12, "1.5 eV": 20, "2 eV": 23, "3 eV": 20, "5 eV": 4.3}, "colour_CIELAB": {"L*": 79, "a*": 3, "b*": -1, "C*": 3}, "sunlight_absorbed_by_an_opaque_piece_percent": 40, "daylight_through_a_10_nm_film_percent": 22, "width_of_hyperbolic_range_eV": 0.0, "absorption_of_a_small_sphere_in_water_um2_per_um3": {"400 to 700 nm": 13, "700 to 1350 nm": 6.7}, "mean_interband_ε2_from_800_to_2500_nm": 19}, "ground_state": {"method": "r²SCAN", "program": "dft", "energy_above_hull_meV_per_atom": 17, "magnetic_order": "none"}, "notes_on_the_results": {"notes": ["The free electrons' plasma energy is 5.08 eV (4.9 along a, 5.3 along b and 5.1 along c). The mean ε₁ first rises through zero at 1.26 eV, but with an ε₂ of 14 that is too damped to count as a plasmon. The lowest zero that is sharp, or has little loss, is the plasmon at 12.62 eV.", "Up to 8 eV, the mean ε₂ of the transitions between bands has a local peak of 24 at 1.8 eV. It is already over 1 at 0.3 eV, the lowest energy that is looked at, so no onset is given. A clear window, in which it stays under 1 just above the plasmon, is looked for only where the plasmon lies under 5 eV.", "At 633 nm, by axis, ε is 4.0 + 21i along a, −1.7 + 24i along b and −2.0 + 25i along c. Depending on the polarisation, it reflects 52% along a, 58% along b and 59% along c, a contrast of 7 points.", "Between 0.5 and 5 eV, a small sphere of it in water absorbs with its most prominent peak at 1.20 eV, where its cross-section for each volume is 10 μm² per μm³ and ε is −2.8 + 10i for the polarisation that absorbs most. By 5 eV that cross-section has risen further, to 104. The sphere's plasmon needs ε₁ near −3.5 and a small ε₂.", "From 1.73 eV to 2.44 eV, ε₁ is negative for one polarisation and positive for another. But to count as hyperbolic it has to be larger in size than ε₂ in both, and no such range is 0.05 eV wide. Within that stretch it comes nearest at 2.03 eV, where ε is 3.1 + 20i along a, −3.2 + 24i along b and −3.8 + 24i along c."]}, "run_times": {"this_property": ["r²SCAN single point with independent-particle optics (20 atoms, 144 k-points, 212 bands, k·p interpolation between the k-points): 89 s on 16 vCPUs (AMD EPYC)."]}}